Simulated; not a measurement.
{"formula": "CuNiSe4", "space_group": "C2/m", "property": "orbital make-up of the electronic states", "method": {"name": "r²SCAN, with Löwdin's projections of the states", "program": "our DFT code", "known_error": "In our tests on 61 crystals, our DFT code and VASP agreed within 0.05 eV on a centre and 1 point on a share nine times in ten, but another choice of orbitals often changes a share by 10 to 60% of itself, and typically moves a centre by 0.1 eV, or by 0.3 for an early metal's d and 0.7 for a metal's p."}, "notes": ["Our DFT code projects the states on free atoms' orbitals, made orthogonal by Löwdin's method, and our own script averages over energy, so counts and shares are approximate.", "A shell's centre is the mean energy of the middle 80% of its filled states, over all its element's atoms, and its marks are the means around their 10% and 90% points. Its count includes its share of the bonds, so a formally empty shell has one too.", "Energies are from the Fermi level, and states are counted down to −12 eV, or −17 for Se 4p. A shell may have gaps between its marks, so its centre is a mean and needn't be a level. Weight in a distant band can pull a mark far out, and the centre too.", "Densities of states are of both spins, and are converged to about 5%, except beside narrow peaks and in dips. Those at the Fermi level are averaged over about 0.1 eV, so beside a steep edge they take in its tail.", "The rest of the states lies in shells that aren't named, such as most elements' outer s, or in no orbital, as between the atoms. Most metals' empty p shells aren't projected on, so their neighbours' counts and shares take in part of that weight.", "These states are calculated without spin–orbit coupling, which would split Se 4p."], "structure": {"cell": {"a": 11.412, "b": 3.605, "c": 6.361, "beta": 121.97}, "sites": [["Cu", "2a", 0, 0, 0], ["Ni", "2d", 0, 0.5, 0.5], ["Se", "4i", 0.1182, 0, 0.4384], ["Se", "4i", 0.3566, 0, 0.0576]], "relaxed_in": "r²SCAN", "starting_structure": "a calculated one from the Alexandria database"}, "values": {"filled_shells": {"Cu 3d": {"electrons_per_atom": 9.5, "centre_eV": -3.34, "lower_mark_eV": -4.6, "upper_mark_eV": -2.2}, "Ni 3d": {"electrons_per_atom": 8.6, "centre_eV": -2.71, "lower_mark_eV": -4.4, "upper_mark_eV": -1.5}, "Se 4p": {"electrons_per_atom": 4.3, "centre_eV": -3.7, "lower_mark_eV": -6.2, "upper_mark_eV": -1.0}}, "states_at_the_fermi_level_per_eV_per_atom": 0.38, "mean_states_per_eV_per_atom_in_ranges_from_the_fermi_level": {"−1.5 to 0 eV": 0.48, "−0.3 to 0 eV": 0.4, "0 to 0.3 eV": 0.41, "0 to 1.5 eV": 0.64}, "shares_at_the_fermi_level_percent": {"Se 4p": 67, "Ni 3d": 19, "Cu 3d": 8, "the rest": 6}, "states_at_the_fermi_level_per_eV_per_atom_of_its_element": {"Cu 3d": 0.18, "Ni 3d": 0.42, "Se 4p": 0.38}}, "ground_state": {"method": "r²SCAN", "program": "our DFT code", "energy_above_hull_meV_per_atom": 66, "magnetic_order": "none"}, "notes_on_the_results": {"notes": ["Within 1.5 eV of the Fermi level the density of states, per eV and atom and averaged over about 0.1 eV, is highest (0.81) at +1.10 eV. Within 1.5 eV of the Fermi level it is lowest (0.36) at −0.80 eV.", "The remaining notes are on the crystal's structure and ground state.", "Another structure of this formula, one built by analogy with a form of CuMnSe₄, in space group P2_1/c, lies 65 meV per atom below the crystal."]}, "run_times": {"this_property": ["Our DFT code, r²SCAN single point with density of states (6 atoms, 11×11×11 k-mesh, 21×21×21 k-mesh for the density of states): 83 s on 16 vCPUs (Intel Xeon)."]}}